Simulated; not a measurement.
{"material": "amorphous SiO₂/largely crystalline HfO₂ with an oxide layer of 75% Be and 25% Ga", "family": "dipole layers between amorphous silica and largely crystalline hafnia", "design": {"dopant": "Ga", "codopant": "Be", "share": 75}, "added_cations_1e14_per_cm2": {"Be": 5.44, "Ga": 1.81}, "method": "Learned potentials made this structure. NEP89 quenched the two films, and PET-MAD relaxed them, and then, with every mass set to 25 u, melted the middle of the stack at 5000 K, held it at 3200 K for 4.5 ps, cooled it to 1400 K in 9 ps and then to 100 K, and relaxed it. r²SCAN at 500 eV (PAW, Γ point, dipole correction) then relaxed it for up to 12 steps, towards 0.12 eV/Å. Atoms tagged 0 stayed where the potentials put them, and those tagged 2 moved as one body. The undoped stacks' and crystalline oxides' values were calculated beforehand in the DFT code, with the same PAW files. A threshold shift is the vacuum step of a blank, which is the same stack with a layer of HfO₂, less this stack's.", "check_against_measurements": "This method missed its check: for six elements, differences between mean shifts were 0.32 V off, where 0.25 was allowed and predicting no change gives 0.44. That supports a large change's direction, and not its size. The other quantities are unchecked. No measured shift was compared for Be. No measured shift was compared for Ga.", "limits": "There is no silicon channel, gate metal or fixed charge, and the layer was put at the interface by hand. The potentials have no explicit long-range electrostatics. PET-MAD's energies favour large dipoles more than r²SCAN's do, so it probably exaggerates differences between layers. The slab's free faces can set its gap. The melt's height is fixed by an assumed volume for each oxide, which the added thickness mostly repeats.", "note": "This is one small glass. Its step scatters from glass to glass by 0.6 to 1.2 V, depending on the layer, so only the mean of many is a prediction. A state's shares are as the DFT code divides it among the atoms, and another division would give other shares.", "zero_of_the_shifts": "The blank only adds HfO₂ to HfO₂, which should shift nothing, yet its vacuum step lies 0.26 ± 0.05 V from that of the stack with no layer, for an unknown cause. So the zero of these shifts is unsure by about that much, and those from the blank were mostly more negative than the measured ones.", "threshold_shift_of_all_cells_V": {"mean": 0.144, "standard_error": 0.078, "cells": 127, "mean_from_the_stack_with_no_layer": 0.412}, "r2SCAN": {"vacuum_step_hafnia_less_silica_eV": -1.559, "slab_gap_eV": 4.375, "highest_filled_state_shares": {"Si": 0.0, "O": 0.94, "Hf": 0.06, "Be": 0.0, "Ga": 0.0}, "lowest_empty_state_shares": {"Si": 0.0, "O": 0.4, "Hf": 0.6, "Be": 0.0, "Ga": 0.0}, "threshold_shift_V": -0.293, "largest_force_left_eV_per_angstrom": 0.093, "dopants": {"Be": {"effective_coordination_number": 3.49, "oxygen_bond_angstrom": 1.6, "share_of_its_oxygens_on_Si": 0.59, "share_of_its_oxygens_on_Hf": 0.59}, "Ga": {"effective_coordination_number": 3.94, "oxygen_bond_angstrom": 1.829, "share_of_its_oxygens_on_Si": 0.25, "share_of_its_oxygens_on_Hf": 0.75}}, "Si_O_Si_bridges": 42, "oxygens_on_one_Si": 12, "O_O_bonds": 0}, "structure_from_the_learned_potentials": {"cell_angstrom": [10.5, 10.5, 28.0], "elements": "Si Si Si O O O O O Si O O O O O O O O O Si O Si O O O Si O O O O O Si O Si O O Si Si O Si Si Si O O O Si O O O Si O O Si O Si Si O O O O O O O O Si O O O Si Si O Si Si Hf O O Hf Hf O Hf O O O O O O Hf O Hf O Hf Hf O O Hf Hf O O O O Hf O O Hf O O O O Hf Hf Hf O Hf O O O O O Hf O O O O O Hf O Hf Hf O Hf O O O Hf O Hf O O O O O Hf O O O O Be O Ga Be Be O Be O O Be O O O Ga O Be", "tags": "10100011001001011011010010101011010110001111011001101101000110010101100012212221222112122222121212221112112111221111212111212122111122222121112111111111111111111", "positions_angstrom": [[5.303, 9.592, 10.73], [5.356, 6.507, 5.976], [5.561, 1.571, 9.292], [4.18, 5.397, 5.815], [1.628, 4.806, 5.744], [1.114, 8.47, 7.91], [5.578, 4.412, 12.389], [4.581, 6.823, 12.495], [8.049, 5.33, 6.188], [6.78, 2.412, 8.641], [9.312, 4.788, 14.413], [6.089, 2.103, 6.124], [2.906, 4.525, 8.04], [3.225, 1.716, 12.619], [0.042, 10.028, 6.112], [9.026, 3.193, 12.275], [5.071, 8.419, 14.717], [6.75, 5.894, 5.383], [3.064, 5.568, 9.256], [2.594, 2.407, 15.142], [1.043, 8.726, 6.318], [5.39, 8.205, 9.902], [2.514, 9.02, 5.759], [9.442, 9.755, 8.444], [0.52, 1.672, 9.683], [4.476, 9.098, 7.662], [5.668, 9.168, 12.279], [7.927, 3.803, 6.697], [0.698, 9.592, 12.769], [8.487, 1.21, 6.893], [9.716, 4.075, 11.022], [2.065, 1.567, 10.168], [0.017, 8.71, 9.068], [0.221, 4.863, 12.001], [3.513, 2.834, 6.103], [3.394, 1.341, 11.046], [9.21, 3.251, 13.935], [0.571, 7.324, 5.658], [4.574, 1.642, 6.476], [4.758, 7.742, 8.496], [4.395, 5.313, 11.873], [10.113, 0.81, 10.758], [4.643, 2.222, 10.467], [4.099, 0.311, 14.632], [0.358, 5.767, 6.097], [10.499, 3.148, 9.962], [0.754, 9.144, 10.399], [5.62, 6.753, 7.559], [9.351, 6.058, 8.623], [1.731, 5.635, 10.136], [8.965, 5.052, 9.91], [4.083, 9.208, 6.082], [4.34, 5.299, 10.239], [1.584, 5.653, 11.763], [9.804, 0.37, 7.316], [9.647, 7.415, 9.401], [4.896, 7.964, 5.357], [0.142, 5.61, 7.718], [4.504, 1.344, 8.08], [6.197, 0.212, 9.97], [8.84, 9.11, 11.764], [0.369, 1.413, 8.02], [4.37, 0.25, 5.658], [4.608, 8.249, 13.192], [9.456, 5.36, 5.362], [9.901, 4.074, 18.744], [3.315, 7.041, 8.663], [10.248, 9.862, 11.48], [3.75, 1.844, 14.159], [8.207, 6.273, 7.509], [3.06, 4.377, 6.416], [7.349, 2.369, 7.105], [6.33, 7.894, 16.354], [9.914, 5.326, 22.587], [6.418, 8.132, 22.642], [8.292, 10.443, 18.481], [1.168, 9.284, 22.211], [9.916, 0.076, 22.588], [8.165, 4.033, 22.216], [3.093, 8.9, 13.278], [1.166, 7.814, 20.82], [1.165, 5.289, 20.629], [2.915, 5.326, 22.582], [4.66, 4.152, 17.064], [8.528, 1.09, 16.822], [2.916, 1.45, 21.112], [1.15, 1.399, 17.028], [8.168, 9.283, 22.215], [6.413, 2.883, 22.643], [6.415, 1.447, 21.118], [1.166, 4.034, 22.21], [8.164, 2.562, 20.829], [7.787, 3.626, 17.326], [2.917, 6.7, 21.112], [8.223, 5.265, 18.54], [4.675, 0.039, 20.63], [9.351, 0.162, 13.902], [2.917, 8.136, 22.638], [4.672, 5.29, 20.631], [4.667, 4.033, 22.213], [5.115, 2.674, 14.392], [2.814, 6.629, 19.029], [1.353, 10.468, 18.505], [8.167, 7.813, 20.826], [8.18, 6.348, 16.728], [6.333, 4.712, 15.007], [8.165, 5.286, 20.632], [9.811, 7.752, 16.943], [8.255, 8.92, 13.66], [2.899, 2.82, 17.327], [4.669, 7.814, 20.824], [9.914, 1.447, 21.115], [0.884, 6.653, 16.918], [2.948, 1.443, 18.938], [6.917, 10.132, 14.684], [6.433, 6.102, 19.028], [8.166, 0.037, 20.633], [6.118, 3.112, 16.282], [6.416, 5.324, 22.589], [9.894, 1.309, 18.966], [4.926, 6.856, 17.037], [2.87, 4.189, 18.742], [1.165, 0.039, 20.628], [9.96, 2.668, 17.329], [9.919, 8.135, 22.638], [4.632, 0.171, 18.336], [4.67, 9.284, 22.213], [1.164, 2.562, 20.821], [1.144, 5.372, 18.434], [2.976, 9.506, 18.162], [6.52, 0.838, 18.957], [9.772, 6.603, 18.925], [6.418, 6.697, 21.116], [4.667, 2.564, 20.823], [9.916, 6.698, 21.114], [6.417, 0.074, 22.591], [2.918, 0.076, 22.581], [1.459, 10.497, 14.917], [2.914, 2.886, 22.636], [5.47, 9.689, 16.788], [4.45, 5.617, 18.497], [10.252, 9.353, 18.077], [9.917, 2.885, 22.64], [7.351, 7.314, 14.473], [4.716, 1.698, 17.007], [2.785, 9.987, 14.381], [7.825, 8.734, 17.56], [8.208, 0.922, 15.05], [0.186, 9.86, 14.283], [1.761, 8.474, 12.599], [3.814, 10.263, 10.854], [5.34, 9.983, 15.195], [7.76, 2.606, 14.512], [10.276, 2.418, 14.937], [1.215, 1.525, 15.321], [2.894, 4.861, 12.354], [9.794, 8.519, 15.002], [1.441, 7.086, 12.367], [7.891, 5.648, 14.994], [1.122, 3.874, 16.982], [5.796, 3.939, 13.757]]}, "structure_after_r2SCAN": {"cell_angstrom": [10.5, 10.5, 28.0], "elements": "Si Si Si O O O O O Si O O O O O O O O O Si O Si O O O Si O O O O O Si O Si O O Si Si O Si Si Si O O O Si O O O Si O O Si O Si Si O O O O O O O O Si O O O Si Si O Si Si Hf O O Hf Hf O Hf O O O O O O Hf O Hf O Hf Hf O O Hf Hf O O O O Hf O O Hf O O O O Hf Hf Hf O Hf O O O O O Hf O O O O O Hf O Hf Hf O Hf O O O Hf O Hf O O O O O Hf O O O O Be O Ga Be Be O Be O O Be O O O Ga O Be", "tags": "10100011001001011011010010101011010110001111011001101101000110010101100012212221222112122222121212221112112111221111212111212122111122222121112111111111111111111", "positions_angstrom": [[5.228, 9.672, 10.685], [5.356, 6.507, 5.976], [5.551, 1.611, 9.287], [4.18, 5.397, 5.815], [1.628, 4.806, 5.744], [1.114, 8.47, 7.91], [5.66, 4.692, 12.414], [4.399, 7.048, 12.501], [8.049, 5.33, 6.188], [6.78, 2.412, 8.641], [8.926, 5.257, 14.08], [6.089, 2.103, 6.124], [2.906, 4.525, 8.04], [3.097, 1.969, 12.503], [0.042, 10.028, 6.112], [8.838, 3.392, 12.075], [4.766, 8.831, 14.668], [6.75, 5.894, 5.383], [3.063, 5.574, 9.269], [2.285, 2.858, 14.923], [1.043, 8.726, 6.318], [5.333, 8.254, 9.917], [2.514, 9.02, 5.759], [9.442, 9.755, 8.444], [0.513, 1.754, 9.638], [4.476, 9.098, 7.662], [5.558, 9.326, 12.271], [7.927, 3.803, 6.697], [0.358, 9.616, 12.771], [8.487, 1.21, 6.893], [9.724, 4.15, 10.93], [2.062, 1.674, 10.073], [0.017, 8.71, 9.068], [0.27, 4.788, 11.994], [3.513, 2.834, 6.103], [3.362, 1.479, 10.984], [8.922, 3.695, 13.688], [0.571, 7.324, 5.658], [4.574, 1.642, 6.476], [4.758, 7.742, 8.496], [4.396, 5.488, 11.92], [10.09, 0.932, 10.718], [4.651, 2.318, 10.438], [3.711, 0.652, 14.565], [0.358, 5.767, 6.097], [10.498, 3.24, 9.856], [0.653, 9.209, 10.429], [5.62, 6.753, 7.559], [9.351, 6.058, 8.623], [1.732, 5.644, 10.156], [8.922, 5.104, 9.883], [4.083, 9.208, 6.082], [4.33, 5.381, 10.281], [1.583, 5.688, 11.788], [9.804, 0.37, 7.316], [9.665, 7.411, 9.401], [4.896, 7.964, 5.357], [0.142, 5.61, 7.718], [4.504, 1.344, 8.08], [6.177, 0.256, 9.962], [8.575, 9.334, 11.597], [0.369, 1.413, 8.02], [4.37, 0.25, 5.658], [4.352, 8.495, 13.163], [9.456, 5.36, 5.362], [9.587, 4.727, 18.524], [3.315, 7.041, 8.663], [10.053, 9.967, 11.406], [3.506, 2.204, 14.072], [8.207, 6.273, 7.509], [3.06, 4.377, 6.416], [7.349, 2.369, 7.105], [6.014, 8.31, 16.268], [9.543, 6.016, 22.365], [6.046, 8.823, 22.42], [7.895, 11.078, 18.245], [0.796, 9.974, 21.989], [9.545, 0.766, 22.366], [7.793, 4.724, 21.994], [2.827, 9.159, 13.175], [0.795, 8.504, 20.598], [0.793, 5.98, 20.407], [2.543, 6.017, 22.36], [4.456, 4.542, 17.13], [8.014, 1.718, 16.554], [2.545, 2.141, 20.89], [0.781, 1.968, 16.795], [7.796, 9.973, 21.993], [6.041, 3.574, 22.421], [6.044, 2.137, 20.896], [0.794, 4.724, 21.988], [7.792, 3.253, 20.607], [7.51, 4.185, 17.214], [2.545, 7.39, 20.89], [7.877, 5.873, 18.352], [4.303, 0.73, 20.408], [8.973, 0.571, 13.6], [2.545, 8.827, 22.416], [4.3, 5.981, 20.409], [4.295, 4.724, 21.991], [4.904, 2.958, 14.361], [2.469, 7.257, 18.812], [0.966, 11.102, 18.308], [7.795, 8.503, 20.604], [7.854, 6.889, 16.53], [6.08, 5.02, 15.001], [7.794, 5.977, 20.41], [9.425, 8.37, 16.797], [7.762, 9.363, 13.426], [2.526, 3.387, 17.107], [4.297, 8.505, 20.602], [9.542, 2.138, 20.893], [0.517, 7.288, 16.699], [2.546, 2.079, 18.743], [6.528, 10.63, 14.534], [6.084, 6.83, 18.778], [7.794, 0.728, 20.411], [5.82, 3.478, 16.288], [6.044, 6.014, 22.367], [9.492, 1.967, 18.728], [4.533, 7.236, 16.718], [2.475, 4.821, 18.48], [0.793, 0.73, 20.406], [9.586, 3.292, 17.108], [9.548, 8.826, 22.416], [4.24, 0.712, 18.153], [4.298, 9.974, 21.991], [0.792, 3.253, 20.599], [0.788, 6.004, 18.188], [2.564, 10.103, 18.017], [6.133, 1.552, 18.71], [9.401, 7.246, 18.729], [6.046, 7.388, 20.894], [4.295, 3.255, 20.601], [9.544, 7.389, 20.892], [6.045, 0.764, 22.369], [2.546, 0.767, 22.359], [1.073, 10.956, 14.684], [2.542, 3.576, 22.414], [5.132, 10.12, 16.724], [4.089, 6.192, 18.299], [9.857, 10.027, 17.86], [9.545, 3.576, 22.418], [6.976, 7.741, 14.317], [4.24, 2.132, 16.779], [2.414, 10.355, 14.2], [7.476, 9.298, 17.453], [7.866, 1.399, 14.757], [-0.225, 10.236, 14.13], [1.495, 8.555, 12.596], [3.764, 10.388, 10.809], [4.989, 10.394, 15.115], [7.411, 3.085, 14.132], [9.898, 2.88, 14.76], [0.885, 1.985, 15.118], [2.917, 4.965, 12.409], [9.292, 9.058, 14.889], [1.349, 7.129, 12.35], [7.539, 6.082, 14.82], [0.755, 4.459, 16.738], [5.933, 4.008, 13.716]]}, "run_times": ["melt and quench of 2 cells with the learned potential PET-MAD, 64 runs (161 atoms): 1,880 to 5,848 s each on 4 vCPUs (AMD EPYC, Intel Xeon).", "r²SCAN relaxation, 127 runs (161 atoms): 128 to 845 s each on 16 vCPUs (AMD EPYC, Intel Xeon).", "HSE06 single point, 4 runs (161 atoms): 317 to 617 s each on 16 vCPUs (AMD EPYC)."]}